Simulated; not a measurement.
{"formula": "TiVMo3", "space_group": "Cmcm", "property": "Bader charges", "method": {"name": "r²SCAN, with Bader's analysis of the density", "program": "our DFT code", "known_error": "In our tests on over 100 crystals, our DFT code's and VASP's mean charges of an element differed by 0.01 e in the median, and by about 0.3 e at most, in perchlorates, where our DFT code's match a calculation with all the electrons."}, "notes": ["A Bader charge is not an oxidation state: in a salt it's usually smaller, and in an alloy it also counts how the atoms share the space.", "Our own script averages the atoms' charges, and gives any maximum of the density on a bond between two like atoms of a non-metal or metalloid to those atoms.", "Electrons between the atoms, as in an electride, count as an atom's unless the density has a maximum there."], "values": {"mean_charges_e": {"Ti": 1.08, "V": 0.65, "Mo": -0.58}, "mean_basin_volumes_Å3": {"Ti": 10.3, "V": 11.0, "Mo": 18.1}}, "structure": {"cell": {"a": 4.359, "b": 15.532, "c": 4.461}, "sites": [["Ti", "4c", 0, 0.0524, 0.25], ["V", "4c", 0, 0.247, 0.25], ["Mo", "4c", 0, 0.4465, 0.25], ["Mo", "4c", 0, 0.6536, 0.25], ["Mo", "4c", 0, 0.8485, 0.25]], "relaxed_in": "r²SCAN", "starting_structure": "a calculated one from the Alexandria database"}, "ground_state": {"method": "r²SCAN", "program": "our DFT code", "energy_above_hull_meV_per_atom": 35, "magnetic_order": "none"}, "run_times": {"this_property": ["Our DFT code, r²SCAN single point with Bader charges (10 atoms, 576 k-points): 43 s on 4 vCPUs (AMD EPYC)."]}}